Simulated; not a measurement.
{"formula": "TeF4", "space_group": "P2_12_12_1", "property": "surface energy and band edges", "of": {"face": "(1 0 0)", "termination": "F, with F at 0.55 Å and TeF at 0.72 Å beneath it as cut"}, "method": {"name": "r²SCAN+rVV10 on a slab, with HSE06 for the band edges that are marked so", "program": "dft", "known_error": "In our tests on ten faces, ionisation energies were on average 0.4 eV off in HSE06 and 0.8 in r²SCAN, and up to 1.1 and 1.7 too low (MgO), and seven faces' affinities 0.3 and 0.4 eV off on average, and up to 0.9 and 1.2; the surface energy is untested."}, "notes": ["The band edges are the crystal's own, and leave out the face's states in the gap.", "Layers, chains or molecules can stay where the learned potential left them, with forces under the limit, so the outer atoms' moves are unsure.", "The cut parts a slightly buckled plane of atoms, and a face that ends in the whole plane can have very different values.", "The cut breaks 3.5 Te–F (2.09 Å) bonds per nm², for the two new faces together.", "The slab is bare and stoichiometric. A learned potential (PET-OMat) chose its cut and starting positions, from which r²SCAN+rVV10 relaxed it, with its middle held. A reconstruction may have been missed.", "The remaining notes are on the crystal's structure and ground state.", "The gap of a halide in r²SCAN+rVV10 is typically 25 to 35% too narrow, by our tests.", "With spin–orbit coupling a gap in r²SCAN+rVV10 is usually too narrow, so it needn't be nearer the real one than the gap without."], "caution": "Some of these results are doubtful; see the notes after them.", "values": {"surface_energy_J_per_m2": 0.3, "ionisation_energy_eV": 8.17, "electron_affinity_eV": 3.2, "ionisation_energy_hse06_eV": 8.78, "electron_affinity_hse06_eV": 2.9, "gap_at_face_eV": 4.53, "empty_surface_states_below_conduction_bottom_eV": 0.43, "tensile_surface_stress_averaged_over_directions_N_per_m": 0.1, "outer_atoms_move_out_from_slab_middle_A": {"F": 0.08}}, "structure": {"cell": {"a": 4.894, "b": 6.444, "c": 8.974}, "sites": [["Te", "4a", 0.1484, -0.0064, 0.3707], ["F", "4a", 0.1214, 0.678, 0.252], ["F", "4a", 0.0099, 0.1161, 0.9391], ["F", "4a", 0.1641, 0.974, 0.6913], ["F", "4a", 0.2113, 0.745, 0.926]], "relaxed_in": "r²SCAN+rVV10", "starting_structure": "a measured one from the Crystallography Open Database", "slab": {"atoms": 100, "thickness_A": 24.5, "surface_cell": {"a": 6.44, "b": 8.97, "gamma": 90.0}}}, "ground_state": {"method": "r²SCAN+rVV10", "program": "dft", "energy_above_hull_meV_per_atom": 0, "magnetic_order": "none"}, "notes_on_the_results": {"notes": ["Relaxing moves F atoms by up to 1.2 Å, so the values are of a face that has rearranged, and may no longer end as it was cut.", "The values leave out spin–orbit coupling, which takes the crystal's gap from 4.96 to 4.80 eV, and can move both band edges.", "Another cut of this face gives 0.23 J/m².", "The remaining notes are on the crystal's structure and ground state.", "Its volume ends 12% smaller and its cell's a ends 9% shorter than in the measured structure from which it began. The calculation leaves out thermal and zero-point expansion."]}, "run_times": {"this_property": ["The learned potential PET-OMat, first guess at the structure, which DFT may not use (20 atoms): 20 s on 4 vCPUs (AMD EPYC).", "The learned potential PET-OMat, screening and relaxations of candidate slabs, 3 runs (at most 128 atoms): from 3.0 min (1 face) to 8.7 min (14 faces) on 16 vCPUs, summing to 15 min.", "r²SCAN+rVV10 single point, 16 runs (cell with vacuum): from 16 s (60 atoms, 4 k-points) to 93 s (120 atoms, 8 k-points) on 16 vCPUs (AMD EPYC), summing to 14 min.", "r²SCAN+rVV10 single point, 3 runs (20 atoms): from 23 s (64 k-points) to 33 s (80 k-points) on 4 vCPUs (AMD EPYC), summing to 84 s.", "r²SCAN+rVV10 relaxation in a fixed cell, 10 runs (cell with vacuum): from 73 s (60 atoms, 6 k-points, 13 steps) to 4.1 min (120 atoms, 6 k-points, 9 steps) on 16 vCPUs (AMD EPYC), summing to 20 min.", "r²SCAN+rVV10 single point with band energies, 5 runs (cell with vacuum): from 2.0 min (100 atoms, 12 k-points, bands at 16 k-points) to 3.7 min (120 atoms, 8 k-points, bands at 14 k-points) on 16 vCPUs (AMD EPYC), summing to 15 min.", "r²SCAN+rVV10 single point with band energies, 2 runs (20 atoms, bands at 1 k-point): 13 s (24 k-points) and 15 s (32 k-points) on 4 vCPUs (AMD EPYC).", "HSE06 single point with band energies (20 atoms, 24 k-points, bands at 3 k-points): 35 s on 16 vCPUs (AMD EPYC).", "HSE06 single point, 3 runs (cell with vacuum): from 13 min to 22 min (both of those: 60 atoms, 4 k-points) on 16 vCPUs (AMD EPYC), summing to 55 min.", "HSE06 single point, 2 runs (80 atoms, 2 k-points, cell with vacuum): 12 to 41 min each on 32 vCPUs (AMD EPYC).", "Together these used 61 vCPU-hours.", "These runs were for 5 cuts of its faces together."]}}